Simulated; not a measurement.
{"formula": "Cd5SeS4", "space_group": "R3m", "property": "point defect", "of": {"defect": "Se vacancy"}, "method": {"name": "HSE06 supercell at one k-point, with the atoms held where r²SCAN+rVV10 left them after a search in PBEsol, and corrected for its size", "program": "VASP 6.6.1, with our DFT code for the band gap and the permittivities, and pydefect 0.10.1 for the correction", "known_error": "Seven anion vacancies' levels were 0.5 eV from measured ones on average."}, "notes": ["Charges from +2 to 0 were calculated, in a supercell of 70 atoms whose images lie 11.0 Å apart. There, at one k-point, VASP relaxed seven defect structures with PBEsol, and then, with r²SCAN+rVV10, the best at each charge that the defect held. A relaxation stops, often at its first step in the second functional, once it is predicted to gain under 4 meV more in the first or 8 meV in the second, and that gain is counted. One that runs out of steps may have up to 50 meV left. The size correction (after Kumagai and Oba) uses a static permittivity of 9.1 to 9.2 by axis.", "The remaining notes are on the crystal's structure and ground state.", "The gap in r²SCAN+rVV10 is typically 20 to 30% too narrow, by our tests."], "caution": "Some of these results are doubtful; see the notes after them.", "values": {"host_band_gap_eV": 1.71, "stable_charges": [2, 0], "further_charges_may_be_stable": true, "transition_levels": [{"charges": "+2/0", "above_valence_band_eV": 0.85, "below_conduction_band_eV": 0.86}]}, "structure": {"cell": {"a": 4.171, "c": 51.133}, "sites": [["Cd", "3a", 0, 0, 0], ["Cd", "3a", 0, 0, 0.1965], ["Cd", "3a", 0, 0, 0.3987], ["Cd", "3a", 0, 0, 0.5955], ["Cd", "3a", 0, 0, 0.7976], ["Se", "3a", 0, 0, 0.6471], ["S", "3a", 0, 0, 0.0494], ["S", "3a", 0, 0, 0.2461], ["S", "3a", 0, 0, 0.4483], ["S", "3a", 0, 0, 0.8472]], "relaxed_in": "r²SCAN+rVV10", "starting_structure": "a calculated one from the Alexandria database"}, "ground_state": {"method": "r²SCAN+rVV10", "program": "our DFT code", "energy_above_hull_meV_per_atom": 7, "magnetic_order": "none"}, "notes_on_the_results": {"notes": ["VASP then ran HSE06 on three of the defect's structures and on the perfect cell, with the atoms held. Those are the states that were stable in r²SCAN or might become so, and the hybrid hasn't tested any other charge. The valence-band top is the perfect cell's highest level, moved by r²SCAN's step from its k-point to the true top, and the gap of 1.7 eV is HSE06's by our DFT code.", "As the Fermi level rises through the gap, the defect's charge goes from +2 to 0. (+2/0) lies 0.85 eV above the valence-band top and 0.86 eV below the conduction-band bottom. It takes more than one electron at once (negative U), and there the charge +1 lies 0.50 eV higher. No negative state was found to be stable in the gap.", "Counting from the valence-band top, the study from r²SCAN+rVV10's energies, in the same gap, has (+2/0) at 0.62 eV.", "At a charge of +2, its 4 nearest Cd (at first 2.61 to 2.64 Å away) move about 0.55 Å outwards. At a charge of 0, its 4 nearest Cd (at first 2.61 to 2.64 Å away) move by up to 0.4 Å outwards and 0.7 Å inwards.", "No run was made at a negative charge, since the search stops where PBEsol shows no level of the defect's own for more electrons, so such a state isn't ruled out."]}, "run_times": {"this_property": ["Our DFT code, r²SCAN single point, 2 runs (10 atoms): 5 s (49 k-points) and 12 s (196 k-points) on 4 vCPUs (Intel Xeon).", "Our DFT code, r²SCAN single point with band energies, 3 runs (10 atoms): from 11 s (100 k-points, bands at 4 k-points) to 26 s (49 k-points, bands at 3 k-points) on 4 vCPUs (Intel Xeon), summing to 53 s.", "Our DFT code, HSE06 single point (10 atoms, 100 k-points): 60 s on 16 vCPUs (Intel Xeon).", "Our DFT code, r²SCAN DFPT Γ-point phonons, permittivity and Born charges with their ground state (10 atoms, 121 k-points, 864-point k-mesh for the field's response in a reduced basis): 24 min on 16 vCPUs (Intel Xeon).", "pydefect, finite-size charge corrections, 8 runs: 2 to 3 s each on 4 vCPUs, summing to 21 s.", "Its runs, timed or not, include those on the perfect crystal, and the semilocal search for the defect's structures."]}}